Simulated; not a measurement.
{"formula": "Ba3Ce2PuO9", "space_group": "P-3m1", "property": "refractive index and optical absorption", "method": {"name": "r²SCAN by independent particles, moved to HSE06's gap, without excitons, local fields, phonons or spin–orbit coupling", "program": "dft", "known_error": "We have no test on magnets, and in our tests on 54 other crystals with direct gaps over 1.2 eV, it missed the refractive index measured below the gap by 3% on average."}, "notes": ["Spin–orbit coupling, which is left out, splits a partly filled f shell, and may change the gap and this spectrum markedly.", "The onsets share the error of HSE06's gap. We have no test on such magnets, and in our tests on four magnetic dioxides of actinides HSE06 missed the measured gap by 0.3 eV on average.", "The remaining notes are on the crystal's structure and ground state.", "A partly filled 5f shell has several states in r²SCAN, and a calculation can end in one that is up to 0.1 eV per atom above the lowest, with another gap and another ranking of the magnetic orders.", "r²SCAN puts the filled 5f levels of plutonium too high and the empty ones too low, so the real gap may be much wider than r²SCAN's, as it was by 1.5 to 2 eV in our tests of three dioxides.", "r²SCAN can choose the wrong magnetic order, or give one to a crystal that really has none."], "caution": "Some of these results are doubtful; see the notes after them.", "structure": {"cell": {"a": 6.26, "c": 7.664}, "sites": [["Ba", "1a", 0, 0, 0], ["Ba", "2d", "1/3", "2/3", 0.3349], ["Ce", "2d", "1/3", "2/3", 0.8318], ["Pu", "1b", 0, 0, 0.5], ["O", "3e", 0.5, 0, 0], ["O", "6i", 0.1654, 0.8346, 0.6643]], "relaxed_in": "r²SCAN", "starting_structure": "a calculated one from the Alexandria database"}, "values": {"refractive_index_at_long_wavelengths": 2.02, "electronic_permittivity": 4.08, "refractive_index_at_589_nm": 2.07, "birefringence_at_long_wavelengths": 0.002, "birefringence_at_589_nm": 0.002, "abbe_number": 23, "onset_of_direct_absorption_at_1_per_μm_eV": 3.04, "onset_above_band_gap_eV": 0.04, "onset_of_direct_absorption_at_10_per_μm_eV": 3.62, "direct_absorption_at_589_nm_per_μm": 0, "efficiency_of_an_ideal_solar_cell_0.5_μm_thick_by_direct_absorption_percent": 2.0}, "ground_state": {"method": "r²SCAN", "program": "dft", "energy_above_hull_meV_per_atom": 46, "magnetic_order": "ferromagnetic", "kind_of_order_is_decided_in_this_method": false}, "notes_on_the_results": {"notes": ["Every transition is moved up by 2.46 eV, which makes the least direct gap 3.04 eV, as in HSE06. The band gap in HSE06 is 3.00 eV, and without phonons nothing is absorbed between the two.", "The transition across r²SCAN's least direct gap, at Γ, is forbidden or nearly so: its Kane energy 2|p|²/m is under 0.01 eV. No transition at that point up to 3.0 eV higher has a mean Kane energy of 1 eV.", "Some polarisation reaches 1 per μm at 3.04 eV, but from 3.09 to 3.43 eV none does, and only at 3.47 eV do they all. By axis, it is first reached at 3.04 eV across c and 3.47 eV along c. In between, the strongest absorption falls back to 0.00 per μm, at 3.15 eV.", "Up to 10 eV, the mean ε₂, smoothed by 0.1 eV, has peaks of 2.0 at 3.7 eV, 6.5 at 6.9 eV and 6.6 at 9.8 eV.", "Sunlight (AM1.5G) offers 1.9 mA/cm² above the band gap of 3.00 eV, of which a film 500 nm thick on a mirror, with no reflection at its front, absorbs 0.8. With only the radiative loss of a perfect absorber with that gap, a film's efficiency would be 2.0%. That is as uncertain as the absorption near the edge.", "The shift exceeds the gap that it corrects, so the strength of the absorption near the edge is uncertain. Where that absorption is strong, the index is uncertain too, even at long wavelengths. In a magnet one shift for all transitions is crude, and those within an ion's own shell, which colour many such crystals, are missing. With Pu, spin–orbit coupling could lower the edge by anything from almost nothing to about 1.2 eV, and no value from this spectrum is corrected for that. If p, d or f levels of Pu form a band edge, spin–orbit coupling mixes them, which can brighten a weak or forbidden transition, though not one that parity forbids, and can shrink the spread between polarisations. r²SCAN misplaces the f levels of Ce and Pu, so the transitions from or to them are unreliable.", "A weaker band lies below the main absorption, and the onset at 1 per μm may be either's.", "The remaining notes are on the crystal's structure and ground state.", "The ground state's moments on plutonium are the spins alone, without the orbital moments that spin–orbit coupling brings. The real moments on plutonium, and their order, may be quite different, or they may vanish.", "The magnetic order is undecided, since the lowest states are too close to rank with confidence."]}, "run_times": {"this_property": ["HSE06 single point with band energies, 2 runs (15 atoms, 36 k-points, bands at 3 k-points, spin-polarised): 3.4 to 3.6 min each on 16 vCPUs (Intel Xeon).", "PBEsol+U single point, 2 runs (15 atoms, 18 k-points, spin-polarised): 29 to 30 s each on 4 vCPUs (Intel Xeon).", "PBEsol+U search for the lowest filling of the orbitals (15 atoms, 18 k-points, spin-polarised, light settings): 3.6 min on 4 vCPUs (Intel Xeon).", "r²SCAN single point with independent-particle optics (15 atoms, 144 k-points, 104 empty bands, k·p interpolation between the k-points, spin-polarised): 12 min on 16 vCPUs (AMD EPYC).", "r²SCAN single point with independent-particle optics (15 atoms, 144 k-points, 1 k-point for the optics, 72 empty bands, spin-polarised): 3.2 min on 4 vCPUs (Intel Xeon).", "Together these used 5.6 vCPU-hours."]}}